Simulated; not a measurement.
{"formula": "TaNb6Ge", "space_group": "R-3m", "property": "Bader charges", "method": {"name": "r²SCAN, with Bader's analysis of the density", "program": "our DFT code", "known_error": "In our tests on over 100 crystals, our DFT code's and VASP's mean charges of an element differed by 0.01 e in the median, and by about 0.3 e at most, in perchlorates, where our DFT code's match a calculation with all the electrons."}, "notes": ["Sites are numbered by element in the order of the structure's list, and are given only where an element's atoms differ by 0.05 e or more.", "A Bader charge is not an oxidation state: in a salt it's usually smaller, and in an alloy it also counts how the atoms share the space.", "Our own script averages the atoms' charges, and gives any maximum of the density on a bond between two like atoms of a non-metal or metalloid to those atoms.", "Electrons between the atoms, as in an electride, count as an atom's unless the density has a maximum there.", "The values leave out spin–orbit coupling."], "structure": {"cell": {"a": 4.629, "c": 22.765}, "sites": [["Ta", "3a", 0, 0, 0], ["Nb", "6c", 0, 0, 0.1239], ["Nb", "6c", 0, 0, 0.2469], ["Nb", "6c", 0, 0, 0.376], ["Ge", "3b", 0, 0, 0.5]], "relaxed_in": "r²SCAN", "starting_structure": "a calculated one from the Alexandria database"}, "values": {"mean_charges_e": {"Ta": -0.12, "Nb": 0.2, "Ge": -1.06}, "charges_of_unlike_sites_e": {"Nb1": 0.31, "Nb2": 0.05, "Nb3": 0.24}, "mean_basin_volumes_Å3": {"Ta": 18.7, "Nb": 17.1, "Ge": 19.5}}, "ground_state": {"method": "r²SCAN", "program": "our DFT code", "energy_above_hull_meV_per_atom": 91, "magnetic_order": "none"}, "run_times": {"this_property": ["Our DFT code, r²SCAN single point with Bader charges (8 atoms, 784 k-points): 47 s on 4 vCPUs (Intel Xeon)."]}}